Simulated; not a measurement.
{"formula": "Mg2CuAuSb2", "space_group": "Pm", "property": "Mössbauer parameters", "of": {"nucleus": "197Au"}, "method": {"name": "r²SCAN", "program": "dft", "known_error": "Those of linear gold(I) were 11 to 38% too small, and those of square-planar gold(III) up to 1.9 mm/s off, most of all where the measured one is near zero."}, "notes": ["Spin–orbit coupling is left out, which can move the gradients at and beside Au and Sb. In our tests it moved some heavy elements' by next to nothing, and Bi's in Bi₂Se₃ by over half.", "Where the asymmetry is near 1, the signs and Vzz's axis say little.", "The line was fitted to shifts from −1.47 to +2.45 mm/s, so one outside that range may be further off."], "caution": "Some of these results are doubtful; see the notes after them.", "structure": {"cell": {"a": 7.764, "b": 4.484, "c": 14.864, "beta": 100.05}, "sites": [["Mg", "1a", 0, 0, 0], ["Mg", "1a", 0.2475, 0, 0.7532], ["Mg", "1a", 0.4956, 0, 0.5017], ["Mg", "1a", 0.7477, 0, 0.2458], ["Mg", "1b", 0.2439, 0.5, 0.2452], ["Mg", "1b", 0.4964, 0.5, 0], ["Mg", "1b", 0.7484, 0.5, 0.7521], ["Mg", "1b", 0.9958, 0.5, 0.5009], ["Cu", "1a", 0.1828, 0, 0.5644], ["Cu", "1a", 0.6859, 0, 0.0601], ["Cu", "1a", 0.9359, 0, 0.8146], ["Cu", "1b", 0.1826, 0.5, 0.059], ["Au", "1a", 0.4319, 0, 0.3091], ["Au", "1b", 0.4333, 0.5, 0.8136], ["Au", "1b", 0.6847, 0.5, 0.5649], ["Au", "1b", 0.9357, 0.5, 0.3105], ["Sb", "1a", 0.1246, 0, 0.3831], ["Sb", "1a", 0.3698, 0, 0.1155], ["Sb", "1a", 0.6369, 0, 0.879], ["Sb", "1a", 0.8873, 0, 0.6328], ["Sb", "1b", 0.1091, 0.5, 0.877], ["Sb", "1b", 0.3565, 0.5, 0.6215], ["Sb", "1b", 0.6217, 0.5, 0.3743], ["Sb", "1b", 0.8698, 0.5, 0.117]], "relaxed_in": "r²SCAN", "starting_structure": "a calculated one from the Open Quantum Materials Database"}, "values": {"sites": {"Au1": {"isomer_shift_mm_per_s": null, "quadrupole_splitting_mm_per_s": 0.47, "Vzz_1e21_V_per_m2": 4.13, "asymmetry": 0.71, "Vzz_axis": "along its bonds to Mg and Sb"}, "Au2": {"isomer_shift_mm_per_s": null, "quadrupole_splitting_mm_per_s": 0.14, "Vzz_1e21_V_per_m2": 1.29, "asymmetry": 0.31, "Vzz_axis": "at 49° to its shortest bond (to Mg)"}, "Au3": {"isomer_shift_mm_per_s": null, "quadrupole_splitting_mm_per_s": -0.12, "Vzz_1e21_V_per_m2": -1.12, "asymmetry": 0.39, "Vzz_axis": "at 24° to its shortest bond (to Mg)"}, "Au4": {"isomer_shift_mm_per_s": null, "quadrupole_splitting_mm_per_s": 0.37, "Vzz_1e21_V_per_m2": 3.14, "asymmetry": 0.82, "Vzz_axis": "along its bonds to Mg and Sb"}}}, "ground_state": {"method": "r²SCAN", "program": "dft", "energy_above_hull_meV_per_atom": 4, "magnetic_order": "none"}, "notes_on_the_results": {"notes": ["The parameters are for atoms at rest. Velocities are for the γ ray of 77.3 keV. The splitting has the sign of eQVzz, for the ground level's tabulated quadrupole moment Q of +547 mb (Stone, IAEA, INDC(NDS)-0833, 2021). A site's number counts its element's sites in the structure's order.", "At Au1 the isomer shift comes out as +3.05 mm/s.", "At Au2 the isomer shift comes out as +3.09 mm/s.", "At Au2, a coarser mesh of k-points changes the quadrupole splitting by 0.01 mm/s.", "At Au3 the isomer shift comes out as +3.07 mm/s.", "At Au4 the isomer shift comes out as +3.12 mm/s.", "By Löwdin's projections in the DFT code, Au1's d orbitals hold 9.73 electrons, and dxy + dx²−y² − (dxz + dyz)/2 − dz² is 0.00, with z along the axis of Vzz; Au2's d orbitals hold 9.73 electrons, and dxy + dx²−y² − (dxz + dyz)/2 − dz² is 0.00, with z along the axis of Vzz; Au4's d orbitals hold 9.73 electrons, and dxy + dx²−y² − (dxz + dyz)/2 − dz² is 0.00, with z along the axis of Vzz. These counts move charge from anions to cations, so they compare only between sites with like neighbours, and to about 0.03 electron. A positive imbalance makes Vzz more positive, but uneven p orbitals, which aren't counted, often outweigh it.", "The isomer shift is against a source in Pt, from the density at the nucleus by a straight line that is fitted to the measured shifts of 12 sites. It misses those by nearly a fifth of their range, so the shift isn't given as a value."]}, "run_times": {"this_property": ["r²SCAN single point with electric field gradients (24 atoms, 336 k-points): 66 s on 16 vCPUs (Intel Xeon).", "r²SCAN single point with electric field gradients on a coarser k-mesh as a check (24 atoms, 210 k-points): 1.7 min on 16 vCPUs (Intel Xeon).", "r²SCAN single point (24 atoms, 210 k-points): 2.2 min on 16 vCPUs (Intel Xeon).", "Together these used 80 vCPU-minutes."]}}